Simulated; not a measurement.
{"step": "HCOOH* + I* → HCOO* + HI*", "covered_by": "I*, 6 in the cell, or 5.4 a nm²", "face": "Mo(321)", "about": "Part of a network of reactions for the thermal atomic layer deposition of Mo on itself. The slab was cut from the crystal at rev-vdW-DF2's lattice (a = 3.149 Å), and is 8.2 Å thick, with its lowest 45% of atoms held. It has narrow (110) terraces, between close-packed steps. In rev-vdW-DF2's tests of this slab with Cl, CO and an adatom, a finer k-mesh than the energies' moved an energy of adsorption by up to 0.02 eV (0.9%), a wider cell (where the site was the same) by 0.010 eV (0.5%), and more held layers by 0.007 eV (0.4%), where the percentages are of those energies' mean size.", "method": "Plane-wave PAW DFT in our DFT code. rev-vdW-DF2 made the structures and vibrations, from starts that learned potentials proposed, and r²SCAN+rVV10, optB88-vdW and RPBE are single points on those structures. optB88-vdW is close kin to rev-vdW-DF2, so their agreement shows little. RPBE has no dispersion, so it binds large fragments too weakly, to the slab and to each other. A star marks what is adsorbed. Energies are electronic, with no zero-point energy unless they say so. PET-MAD ran with D3 dispersion. The slab is Mo66, with its lowest 30 atoms held, in a cell of 1.11 nm² by 25 Å, with a dipole correction. Its k-mesh is 2×2 shifted for structures and 3×3 for energies, which are extrapolated from a Gaussian smearing of 0.2 eV. Each energy had a search for lower electronic states. rev-vdW-DF2's also tested for a magnet, and the other methods have spin only where it found one. In a bond or a structure the slab's atoms are marked (s) and the layer's (l), and z is from the slab's highest atom under the layer alone. Atoms count as bonded within 1.22 times the sum of their covalent radii plus 0.1 Å, and hollows of different stacking aren't told apart. Wavenumbers are with the slab held still, so by the reduced mass the stretch of a bond to one of its atoms is too low, by up to about half where that atom is much the lighter. The layer is held still too, so the stretch of a heavy atom's bond to one of its light atoms can be several times too low. The layer's copies are spectators, and whatever the equation names is added to them. Every structure has that same count, which stay whole on the slab but are arranged anew, and its energy is taken against the layer alone, as its own search arranged it, which needn't be the lowest way. What is added can squeeze the spectators into the rest of a small cell, which can cost more than on a wide face at this coverage. Only a metal atom that is added, bare or in a complex, may bond to spectators, and not if one of its ligands is their like. Any other bond to one counts as another species, and so as another step. Whether such a layer would form, or last at a process's temperature, isn't tested here. Each reactant and product is at its lowest found, in a cell of its own with the whole layer.", "the_layer_alone_in_rev-vdW-DF2": {"copies_by_their_bonds": {"I to 3 Mo": 3, "I to 2 Mo": 3}}, "search": "The learned potential PET-MAD began 18 scans and 40 guesses with the bonds half made, tried tops in 96 further arrangements of the spectators, and refined the lowest. DFT tried 3 of its lowest paths, and a lower one may exist. Moves between sites, of the spectators too, are taken to be faster than the step.", "known_errors": ["Against 15 barriers of small molecules on Ru, Rh, Ir and NiAl, derived from measurements (three are those of functionals that match molecular beams, one of them RPBE), the mean absolute error was 0.41 eV (46% of the mean size) in rev-vdW-DF2, 0.50 (55%) in r²SCAN+rVV10, 0.35 (39%) in optB88-vdW and 0.16 (18%) in RPBE. On average rev-vdW-DF2 put the 7 from the gas 0.56 eV (77%) too low, the 5 splittings on the surface 0.29 eV (31%) too low and the 3 recombinations 0.28 eV (22%) too high. In rev-vdW-DF2, 29 differences between them of over 0.2 eV (0.87 on average) were 58% off, and 86% had the right sign. So rev-vdW-DF2 missed our pass mark (0.2 eV and 25%, with differences under 50% off and 85% right in sign). RPBE met it. Trends between faces are barely tested. No measured case had a halogen, a precursor or a large ligand, or was on Mo or a silicide.", "That check is of clean faces. Among spectators only two values were checked, water's binding among O on Ru and CO's barrier to burning among O on Rh (with 0.44 of a layer, against the measured 0.5), and the mean absolute error was 0.18 eV (20% of the mean size) in rev-vdW-DF2, 0.33 (37%) in r²SCAN+rVV10, 0.18 (21%) in optB88-vdW and 0.27 (30%) in RPBE. These are too few for a pass.", "A lower arrangement may exist. A fragment that is no step's reactant has seldom had such a start.", "Of 161 random states and tops on covered faces, a search twice as long from another seed found one lower by over 0.1 eV for 29 (18%), by 1.12 eV at most, and only a higher one for 25. It found one for 1 of the 2 that had none.", "In 14 random cases with no spin in the narrower cells, VASP's r²SCAN+rVV10 gave the saddles' heights over their two ends within 0.008 eV of this program's on average (1.0% of their mean size), and 0.04 eV at worst."], "outcome": "On the lowest proposed path DFT couldn't converge this step's saddle, so the barrier is only an estimate, which may be too high or too low. The top is no stationary point: DFT relaxed it with its reacting coordinates held where PET-MAD's path was highest, and with springs on any other bond within the adsorbate that was about to part. ", "top_above_the_reactants_eV": {"clean": {"rev-vdW-DF2": 1.25, "r²SCAN+rVV10": 1.45, "optB88-vdW": 1.14, "RPBE": 1.13}}, "top_above_the_products_eV": {"clean": {"rev-vdW-DF2": 0.18, "r²SCAN+rVV10": 0.19, "optB88-vdW": 0.16, "RPBE": 0.15}}, "reaction_energy_eV": {"covered": {"rev-vdW-DF2": 0.44, "r²SCAN+rVV10": 0.6, "optB88-vdW": 0.3, "RPBE": -0.25, "range": "0.85 eV, 214% of their mean size (0.30 eV without RPBE)", "signs": "differ, but only by RPBE's"}, "clean": {"rev-vdW-DF2": 1.07, "r²SCAN+rVV10": 1.26, "optB88-vdW": 0.99, "RPBE": 0.98}}, "in_rev-vdW-DF2": {"apart": {"HCOOH*": "O to 3 Mo; C to 3 Mo; O to 1 Mo", "I*": "I to 3 Mo", "HI*": "it lies clear of the slab", "HCOO*": "O to 1 Mo (×2)"}, "at_the_top": {"bonds_to_the_slab_Å": {"O1–Mo(s)": [2.11], "O4–Mo(s)": [2.12], "I6–Mo(s)": [2.94]}, "own_bonds_Å": {"O1–C2": 1.27, "C2–H3": 1.1, "C2–O4": 1.27, "H5–I6": 1.66}, "bader_charge_e": -0.69, "bader_charges_e": {"O1": -1.18, "C2": 1.57, "H3": 0.08, "O4": -1.19, "H5": -0.04, "I6": 0.06}, "work_function_eV": {"the_layer_alone": 4.39, "with_it": 4.05}, "wavenumbers_cm-1": "218i 54 67 72 91 125 151 278 311 319 346 727 962 1311 1322 1493 1882 2965", "to_the_nearest_spectators_Å": ["H5–I(l) 2.44", "C2–I(l) 3.58", "I6–I(l) 3.65"], "structure_Å": "O1 0.00 0.00 2.09; C2 -0.90 0.67 2.69; H3 -0.94 0.61 3.79; O4 -1.74 1.41 2.11; H5 -5.29 1.65 2.79; I6 -4.45 3.07 2.87; Mo(s) 0.24 -0.14 0.00; Mo(s) -1.83 1.75 0.01; Mo(s) -3.86 3.62 0.03; I(l) -5.94 -0.18 1.31; I(l) 1.23 3.11 1.16; I(l) -1.95 5.23 1.31"}}, "notes": ["HI* is bound differently on the clean face (I to 2 Mo), so the two faces' values are of unlike states."], "run_times": ["a search for a fragment's layers with the learned potential PET-MAD (78 atoms): 1,413 s on 16 vCPUs (AMD EPYC).", "anneals by molecular dynamics, and relaxations with a learned potential, and not DFT (72 atoms): 88 s on one shared H100.", "relaxations with a learned potential, and not DFT (72 atoms): 1 s on one shared H100.", "rev-vdW-DF2 relaxation of a slab in our DFT code, 5 runs (72 atoms): 96 to 256 s each on 16 vCPUs (AMD EPYC).", "rev-vdW-DF2 single point on a slab in our DFT code, with a search for lower electronic states, 3 runs (72 to 78 atoms): 29 to 505 s each on 16 vCPUs (AMD EPYC, Intel Xeon).", "a search for a fragment's poses with the learned potential PET-MAD (71 atoms): 361 s on 16 vCPUs (Intel Xeon).", "a search for a step's saddles with the learned potential PET-MAD, 2 runs (72 to 78 atoms): 833 to 1,324 s each on 16 vCPUs (AMD EPYC).", "a search for a fragment's poses among spectators with the learned potential PET-MAD (77 atoms): 378 s on 16 vCPUs (AMD EPYC).", "rev-vdW-DF2 search for a saddle and its ends in our DFT code, with the learned potential PET-MAD choosing the steps (78 atoms): 6,613 s on 16 vCPUs (Intel Xeon).", "r²SCAN+rVV10 single point on a slab in our DFT code, with a search for lower electronic states, 2 runs (72 to 78 atoms): 157 to 238 s each on 16 vCPUs (AMD EPYC).", "optB88-vdW single point on a slab in our DFT code, with a search for lower electronic states, 2 runs (72 to 78 atoms): 54 to 90 s each on 16 vCPUs (AMD EPYC).", "RPBE single point on a slab in our DFT code, with a search for lower electronic states, 2 runs (72 to 78 atoms): 48 to 70 s each on 16 vCPUs (AMD EPYC).", "rev-vdW-DF2 force constants of an adsorbate by finite differences in our DFT code (78 atoms): 480 s on 16 vCPUs (AMD EPYC)."]}